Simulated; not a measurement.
{"formula": "SrTeSe2", "space_group": "Pm", "property": "point defect", "of": {"defect": "interstitial H"}, "method": {"name": "DD-RSH-CAM supercell at one k-point, with the atoms held where r²SCAN+rVV10 left them after a search in PBEsol, and corrected for its size", "program": "VASP 6.6.1, with our DFT code for the band gap and the permittivities, and pydefect 0.10.1 for the correction", "known_error": "Hydrogen's levels were 0.13 eV from measured ones on average in eight semiconductors."}, "notes": ["Charges from +1 to −1 were calculated, in a supercell of 48 atoms whose images lie 11.5 Å apart. There, at one mean-value k-point, away from Γ, VASP relaxed 14 defect structures with PBEsol, and then, with r²SCAN+rVV10, the best at each charge that the defect held. A relaxation stops, often at its first step in the second functional, once it is predicted to gain under 4 meV more in the first or 8 meV in the second, and that gain is counted. One that runs out of steps may have up to 50 meV left. The size correction (after Kumagai and Oba) uses a static permittivity of 9 to 41 by axis.", "VASP then ran DD-RSH-CAM on four of the defect's structures and on the perfect cell, with the atoms held. Those are the states that were stable in r²SCAN or might become so, and the hybrid hasn't tested any other charge. The valence-band top is the perfect cell's highest level, moved by r²SCAN's step from its k-point to the true top, and the gap of 1.0 eV is DD-RSH-CAM's by our DFT code. These values leave out spin–orbit coupling, which narrows the ground state's gap by 0.12 eV. DD-RSH-CAM's share of exact exchange falls from 100% at short range to 9% at long range, which is the inverse of the crystal's electronic permittivity, and is half way between at 0.4 Å.", "Only its likeliest places were calculated, so a lower one may have been missed. Only the nearest neighbours are listed, so longer bonds may be left out.", "A shallow level's depth isn't the hybrid's own, since the model takes its mass and permittivity from the study in r²SCAN.", "The remaining notes are on the crystal's structure and ground state.", "Without spin–orbit coupling, a narrow gap in r²SCAN+rVV10 of a compound of Sb, Te, Hg or Tl can be too wide as well as too narrow.", "With spin–orbit coupling a gap in r²SCAN+rVV10 is usually too narrow, so it needn't be nearer the real one than the gap without."], "caution": "Some of these results are doubtful; see the notes after them.", "values": {"host_band_gap_eV": 0.97, "stable_charges": [1, 0], "transition_levels": [{"charges": "+1/0", "above_valence_band_eV": 0.97, "below_conduction_band_eV": 0.0, "kind": "shallow donor"}]}, "structure": {"cell": {"a": 4.434, "b": 7.746, "c": 7.077, "beta": 92.34}, "sites": [["Sr", "1a", 0, 0, 0], ["Sr", "1b", 0.0126, 0.5, 0.3013], ["Te", "1a", 0.2559, 0, 0.4734], ["Te", "1b", 0.3258, 0.5, 0.8731], ["Se", "2c", -0.0094, 0.25, 0.6492], ["Se", "2c", 0.5133, 0.2546, 0.1405]], "relaxed_in": "r²SCAN+rVV10", "starting_structure": "a calculated one from the Alexandria database"}, "ground_state": {"method": "r²SCAN+rVV10", "program": "our DFT code", "energy_above_hull_meV_per_atom": 56, "magnetic_order": "none"}, "notes_on_the_results": {"notes": ["As the Fermi level rises through the gap, the defect's charge goes from +1 to 0. (+1/0) is shallow: no deeper state of its electron was found, and a hydrogen-like model with a calculated band mass of 0.28 free-electron masses binds it by under 0.01 eV. No negative state was found to be stable in the gap (though the crossing (+1/−1) lies only 0.24 eV inside the conduction band).", "Counting from the valence-band top, the study from r²SCAN+rVV10's energies, in HSE06's gap of 0.9 eV, has (+1/0) shallow, under 0.01 eV from the conduction-band bottom by a hydrogen-like model.", "At a charge of +1, it has 1 Se at 1.52 Å.", "These further numbers aren't settled. Another state at a charge of 0 isn't counted, since some of the charge is in a band. If it is counted, then by DD-RSH-CAM's own states, at +1, 0 and −1, (+1/0) lies 0.10 eV inside the conduction band. The energy of so spread an electron depends on the cell. At its one k-point, the perfect crystal's lowest empty level lies 0.30 eV above the conduction-band bottom, and the electron gains up to 0.15 eV by exchange with itself."]}, "run_times": {"this_property": ["Our DFT code, r²SCAN DFPT permittivity and Born charges with their ground state (8 atoms, 90 k-points, 420-point k-mesh for the density and further k-points of its own for the field's response): 77 s on 16 vCPUs (AMD EPYC).", "Our DFT code, RPA@r²SCAN dielectric matrix at one q-point with its ground state (8 atoms, 2 k-points, 1,013 empty bands, 150 eV screening cutoff): 10 s on 16 vCPUs (AMD EPYC).", "Our DFT code, DD-RSH-CAM single point (8 atoms, 72 k-points): 1.9 min on 16 vCPUs (AMD EPYC).", "Our DFT code, DD-RSH-CAM's screened stand-in single point with band energies (8 atoms, 72 k-points, bands at 4 k-points): 2.2 min on 16 vCPUs (AMD EPYC).", "Our DFT code, r²SCAN single point, 2 runs (8 atoms): 14 s (45 k-points) and 21 s (168 k-points) on 4 vCPUs (AMD EPYC).", "Our DFT code, r²SCAN single point with band energies (8 atoms, 90 k-points, bands at 176 k-points): 17 s on 16 vCPUs (AMD EPYC).", "Our DFT code, r²SCAN single point with band energies, 2 runs (8 atoms, 90 k-points): 19 s (bands at 20 k-points) and 25 s (bands at 30 k-points) on 4 vCPUs (AMD EPYC).", "Our DFT code, HSE06 single point with band energies (8 atoms, 72 k-points, bands at 4 k-points): 2.3 min on 16 vCPUs (AMD EPYC).", "Our DFT code, r²SCAN single point with band energies (8 atoms, 84 k-points, bands at 4 k-points): 17 s on 4 vCPUs (Intel Xeon).", "Our DFT code, r²SCAN DFPT Γ-point phonons, permittivity and Born charges with their ground state (8 atoms, 90 k-points, 420-point k-mesh for the density and further k-points of its own for the field's response): 90 s on 16 vCPUs (AMD EPYC).", "pydefect, finite-size charge corrections, 17 runs: 2 s each on 4 vCPUs, summing to 34 s.", "Its runs, timed or not, include those on the perfect crystal, and the semilocal search for the defect's structures."]}}